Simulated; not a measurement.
{"formula": "CuInHfTe3", "space_group": "Cmcm", "property": "refractive index and optical absorption", "method": {"name": "r²SCAN+rVV10 by independent particles, moved to HSE06's gap, without excitons, local fields, phonons or spin–orbit coupling", "program": "dft", "known_error": "In our test on PbTe, whose gap spin–orbit coupling nearly closes, this method falsely made it a solar cell of 28% efficiency."}, "notes": ["The onsets share the error of HSE06's gap. In our tests on nine compounds of Cu with an early transition metal, HSE06 was usually too wide, by 0.3 eV on average, and in two such oxides of Ag it was within 0.25.", "Coordinates of k are in the reciprocal axes of the conventional cell.", "The remaining notes are on the crystal's structure and ground state.", "r²SCAN+rVV10 puts Cu's and Ag's filled d levels too high, so such a compound's gap is typically 0.6 to 1.1 eV too narrow, and can close.", "With spin–orbit coupling a gap in r²SCAN+rVV10 is usually too narrow, so it needn't be nearer the real one than the gap without."], "caution": "Some of these results are doubtful; see the notes after them.", "structure": {"cell": {"a": 4.05, "b": 14.933, "c": 10.677}, "sites": [["Cu", "4c", 0, 0.466, 0.25], ["In", "4c", 0, 0.7536, 0.25], ["Hf", "4a", 0, 0, 0], ["Te", "4c", 0, 0.0749, 0.25], ["Te", "8f", 0, 0.3656, 0.0531]], "relaxed_in": "r²SCAN+rVV10", "starting_structure": "a calculated one from the Open Quantum Materials Database"}, "values": {"refractive_index_at_long_wavelengths": 4.36, "electronic_permittivity": 19.0, "refractive_index_at_589_nm": 4.71, "refractive_index_at_589_nm_by_polarisation": {"along a": 4.38, "along b": 4.58, "along c": 5.21}, "birefringence_at_long_wavelengths": 0.593, "birefringence_at_589_nm": 0.831, "abbe_number": null, "onset_of_direct_absorption_at_1_per_μm_eV": 0.47, "onset_above_band_gap_eV": 0.04, "onset_of_direct_absorption_at_10_per_μm_eV": 1.26, "direct_absorption_at_589_nm_per_μm": 39, "efficiency_of_an_ideal_solar_cell_0.5_μm_thick_by_direct_absorption_percent": 11.1}, "ground_state": {"method": "r²SCAN+rVV10", "program": "dft", "energy_above_hull_meV_per_atom": 70, "magnetic_order": "none"}, "notes_on_the_results": {"notes": ["Spin–orbit coupling takes much of HSE06's least direct gap, so this spectrum, which lacks it, may be far from the real one.", "Every transition is moved up by 0.28 eV, which makes the least direct gap 0.45 eV, as in HSE06. The band gap in HSE06 is 0.43 eV, and without phonons nothing is absorbed between the two.", "The transition across r²SCAN+rVV10's least direct gap, at the zone-boundary point k = (0, 1, 0), is weak: its Kane energy 2|p|²/m is 0.41 eV, as a mean over polarisations (1.2 along a, 0.00 along b and 0.00 along c). The first transition at that point whose mean Kane energy is 1 eV or more lies 1.24 eV higher.", "Some polarisation reaches 1 per μm at 0.45 eV, and at 0.62 eV all of them do, a spread of 0.16 eV. By axis, it is first reached at 0.45 eV along a, 0.62 eV along b and 0.51 eV along c.", "Up to 7 eV, the mean ε₂, smoothed by 0.1 eV, has a peak of 20 at 2.3 eV.", "Light of 589 nm lies above the direct gap, so the index there is the real part of a complex one, which we haven't tested and which can change fast with the wavelength. The mean index doesn't rise from 656 nm to 486, where it is 4.80 and 4.02, so it has no Abbe number.", "Sunlight (AM1.5G) offers 66.8 mA/cm² above the band gap of 0.43 eV, of which a film 500 nm thick on a mirror, with no reflection at its front, absorbs 65.9. With only the radiative loss of a perfect absorber with that gap, a film's efficiency would be 11.1%. That is as uncertain as the absorption near the edge.", "The shift exceeds the gap that it corrects, so the strength of the absorption near the edge is uncertain. If p, d or f levels of Te form a band edge, spin–orbit coupling mixes them, which can brighten a weak or forbidden transition, though not one that parity forbids, and can shrink the spread between polarisations.", "Spin–orbit coupling, which is left out, narrows the least direct gap by 0.19 eV, and may move the onsets by as much. A solar cell's efficiency could be far from this one.", "Spin–orbit coupling may invert these bands, which would make this spectrum's edge false."]}, "run_times": {"this_property": ["HSE06 single point with band energies, 2 runs (12 atoms, 81 k-points): 55 s (bands at 5 k-points) and 64 s (bands at 6 k-points) on 16 vCPUs (AMD EPYC).", "HSE06 single point (12 atoms, 81 k-points): 53 s on 16 vCPUs (Intel Xeon).", "r²SCAN+rVV10 single point with independent-particle optics (12 atoms, 120 k-points, 60-point k-mesh for the optics, 175 bands, k·p interpolation between the k-points): 2.6 min on 4 vCPUs (Intel Xeon).", "r²SCAN+rVV10 single point with independent-particle optics (12 atoms, 120 k-points, 1 k-point for the optics, 26 empty bands): 76 s on 4 vCPUs (Intel Xeon).", "Together these used 61 vCPU-minutes."]}}